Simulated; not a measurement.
{"step": "Mo((CH3)3CN)2(N(CH3)2)2* → Mo(CH3C(CH2)(CH3)N)((CH3)3CN)(N(CH3)2)2* + H*", "face": "Mo₃Si(110)", "about": "Part of a network of reactions for the thermal atomic layer deposition of Mo3Si on itself. The slab was cut from the crystal at rev-vdW-DF2's lattice (a = 4.891 Å), and is 6.7 Å thick, with its lowest 44% of atoms held and Si outermost. In rev-vdW-DF2 it had the lowest surface energy of 15 endings of 5 low-index faces that aren't polar, each in its smallest cell, at chemical potentials midway between those of the film's equilibria with its two neighbouring solids. In rev-vdW-DF2's tests of this slab with Cl, CO and an adatom, a finer k-mesh than the energies' moved an energy of adsorption by up to 0.008 eV (0.5%), a wider cell (where the site was the same) by 0.005 eV (0.3%), and more held layers by 0.05 eV (3.1%), where the percentages are of those energies' mean size.", "method": "Plane-wave PAW DFT in our DFT code. rev-vdW-DF2 made the structures and vibrations, from starts that learned potentials proposed, and r²SCAN+rVV10, optB88-vdW and RPBE are single points on those structures. optB88-vdW is close kin to rev-vdW-DF2, so their agreement shows little, and RPBE has no dispersion, so it binds large fragments too weakly. A star marks what is adsorbed. Each fragment is alone in its cell on a clean face, where a film that grows is crowded and rough. Energies are electronic, with no zero-point energy unless they say so. The slab is Mo72Si36, with its lowest 48 atoms held, in a cell of 2.03 nm² by 27.5 Å, with a dipole correction. Its k-mesh is 2×2 shifted for structures and 2×2 shifted for energies, which are extrapolated from a Gaussian smearing of 0.2 eV. Each energy had a search for lower electronic states. rev-vdW-DF2's also tested for a magnet, and the other methods have spin only where it found one. Wavenumbers are with the slab held still, so by the reduced mass the stretch of a bond to one of its atoms is too low, by up to about half where that atom is much the lighter. Reactants and products are each at their lowest found, and apart, from runs that aren't among those timed here. For a metal complex that any cycle doses, a whole silane, H2, O2, O3 and N2O, that is only among the forms in which it lands from the gas. Free molecules and solids were relaxed in rev-vdW-DF2 too, in cells and meshes of their own, and each method has one cutoff for them and the slab. Atoms count as bonded within 1.22 times the sum of their covalent radii plus 0.1 Å, and hollows of different stacking aren't told apart.", "search": "The learned potential PET-MAD began 18 scans and 40 guesses with the bonds half made, and refined the lowest, which it also tried at 24 other places. Another learned potential climbed from 32 copies of the lowest tops. DFT tried 3 of the lowest paths, and a lower one may exist. Moves between sites and conformers are taken to be faster than the step. One calculator jumped between all these structures, which is the likely cause of any warning on its trajectory's energy.", "known_errors": ["Against 15 barriers of small molecules on Ru, Rh, Ir and NiAl, derived from measurements (three are those of functionals that match molecular beams, one of them RPBE), the mean absolute error was 0.41 eV (46% of the mean size) in rev-vdW-DF2, 0.50 (55%) in r²SCAN+rVV10, 0.35 (39%) in optB88-vdW and 0.16 (18%) in RPBE. On average rev-vdW-DF2 put the 7 from the gas 0.56 eV (77%) too low, the 5 splittings on the surface 0.29 eV (31%) too low and the 3 recombinations 0.28 eV (22%) too high. In rev-vdW-DF2, 29 differences between them of over 0.2 eV (0.87 on average) were 58% off, and 86% had the right sign. So rev-vdW-DF2 missed our pass mark (0.2 eV and 25%, with differences under 50% off and 85% right in sign). RPBE met it. Trends between faces are barely tested. No measured case had a halogen, a precursor or a large ligand, or was on Mo or a silicide.", "In all 26 whole reactions that were checked against tabulated enthalpies (of metal halides, carbonyls and RuO₄), all four methods put the way from the gaseous precursor to the film too far uphill, by a mean 1.6 to 1.9 eV a molecule (47% to 57% of the mean size). Their spread doesn't show this error, and how it's shared among the steps is unknown.", "A random 162 steps were searched again on PET-MAD alone, about three times as hard and from another seed. In rev-vdW-DF2 its top was over 0.1 eV lower (about 14% of a typical barrier) in 24, and that much higher in 11. Only 10 of the lower ones were converged saddles that lead to the products, and those were at most 0.5 eV lower.", "As a test of the program alone, VASP made r²SCAN+rVV10 single points on the same structures for 1099 steps of smaller fragments without spin. Its barriers differed from our DFT code's by a mean 0.004 eV (0.6% of their mean size), and by at most 0.03."], "outcome": "The top is a saddle that was converged on DFT's forces, with a negative curvature along its mode. DFT relaxations from its two sides gave the structures before and after it. Those could stop at 0.05 eV/Å, so either may be a shelf and no true minimum.", "top_above_the_reactants_eV": {"rev-vdW-DF2": 1.7, "r²SCAN+rVV10": 1.81, "optB88-vdW": 1.83, "RPBE": 1.43, "range": "0.40 eV, 24% of their mean size (0.13 eV without RPBE)"}, "top_above_the_free_molecule_eV": {"rev-vdW-DF2": -1.52, "r²SCAN+rVV10": -1.73, "optB88-vdW": -1.48, "RPBE": 1.88, "range": "3.61 eV, 218% of their mean size (0.25 eV without RPBE)", "signs": "differ, but only by RPBE's"}, "reaction_energy_eV": {"rev-vdW-DF2": 0.0, "r²SCAN+rVV10": 0.0, "optB88-vdW": 0.08, "RPBE": 0.14, "range": "0.14 eV, of values near zero (0.08 eV without RPBE)", "signs": "too near zero to tell"}, "rates": {"about": "By transition-state theory, at kT/h over the highest in free energy of the top and the two sides, with no tunnelling, diffusion or count of equivalent paths. Where two fragments meet, a constant is per site, and is to be multiplied by both coverages. The adsorbate's atoms vibrate harmonically on a rigid slab, with imaginary modes and those under 50 cm⁻¹ raised to that, which understates the entropy of what is loosely bound.", "°C": [200, 300, 400], "forward": {"rev-vdW-DF2_zero_point_change_to_the_top_eV": -0.15, "rev-vdW-DF2_prefactor_over_the_top_at_300_°C_per_s": "1.0e+13", "log10_rate_constant_per_s": {"rev-vdW-DF2": [-3.6, -0.6, 1.4], "r²SCAN+rVV10": [-4.7, -1.6, 0.6], "optB88-vdW": [-4.9, -1.8, 0.5], "RPBE": [-0.7, 1.8, 3.5], "range": [4.2, 3.6, 3.0], "range_without_RPBE": [1.3, 1.2, 0.9]}}, "backward": {"rev-vdW-DF2_zero_point_change_to_the_top_eV": -0.05, "rev-vdW-DF2_prefactor_over_the_top_at_300_°C_per_s": "8.4e+13", "log10_rate_constant_per_s": {"rev-vdW-DF2": [-3.7, -0.6, 1.7], "r²SCAN+rVV10": [-5.0, -1.6, 0.8], "optB88-vdW": [-4.3, -1.0, 1.3], "RPBE": [0.7, 3.1, 4.8], "range": [5.7, 4.7, 4.0], "range_without_RPBE": [1.3, 1.0, 0.9]}}, "from_the_gas": {"about": "Of an ideal gas that is trapped at every collision, and then either leaves or takes this step, on 15 sites a nm².", "collisions_per_site_and_s_at_10_Pa": [4500.0, 4100.0, 3700.0], "log10_chance_per_collision": {"rev-vdW-DF2": [0.0, 0.0, 0.0], "r²SCAN+rVV10": [0.0, 0.0, 0.0], "optB88-vdW": [0.0, 0.0, -0.1], "RPBE": [-30.2, -26.7, -24.3], "range": [30.2, 26.7, 24.3], "range_without_RPBE": [0.0, 0.0, 0.1]}}}, "in_rev-vdW-DF2": {"apart": {"Mo((CH3)3CN)2(N(CH3)2)2*": "Mo to 2 Mo and 2 Si; N to 1 Mo; N to 1 Si (×2)", "Mo(CH3C(CH2)(CH3)N)((CH3)3CN)(N(CH3)2)2*": "Mo to 2 Mo and 2 Si; C to 1 Si; N to 1 Mo; N to 1 Si (×2)", "H*": "H to 3 Mo"}, "along_the_path": {"before": {"eV_against_the_top_on_the_structures_mesh": -1.58, "parting_C25–H26_Å": 1.1, "bonded": "Mo to 2 Mo and 2 Si; N to 1 Mo; N to 1 Si (×2)"}, "top": {"eV_against_the_top_on_the_structures_mesh": 0.0, "parting_C25–H26_Å": 1.46, "bonded": "Mo to 2 Mo and 2 Si; C to 1 Si; H to 1 Si; N to 1 Mo; N to 1 Si (×2)"}, "after": {"eV_against_the_top_on_the_structures_mesh": -1.66, "parting_C25–H26_Å": 2.7, "bonded": "Mo to 2 Mo and 2 Si; C to 1 Si; H to 1 Mo; N to 1 Mo; N to 1 Si (×2)"}}, "at_the_top": {"bonds_to_the_slab_Å": {"Mo1–Si(s)": [2.8, 2.89], "Mo1–Mo(s)": [2.84, 2.95], "C25–Si(s)": [2.2], "H26–Si(s)": [1.67], "N29–Mo(s)": [2.12], "N34–Si(s)": [1.84], "N43–Si(s)": [1.85]}, "own_bonds_Å": {"C2–C6": 1.54, "C6–C7": 1.54, "C6–C11": 1.54, "Mo1–N15": 1.78, "C6–N15": 1.44, "C16–C20": 1.54, "C20–C21": 1.54, "C20–C25": 1.53, "Mo1–N29": 1.92, "C20–N29": 1.51, "Mo1–N34": 2.31, "C30–N34": 1.47, "N34–C35": 1.47, "Mo1–N43": 2.32, "C39–N43": 1.47, "N43–C44": 1.48}, "bader_charge_e": -1.64, "bader_charges_e": {"Mo1": 1.57, "C2": 0.03, "C6": 0.4, "C7": 0.03, "C11": 0.03, "N15": -1.05, "C16": 0.02, "C20": 0.33, "C21": 0.01, "C25": -0.35, "N29": -1.06, "C30": 0.27, "N34": -1.35, "C35": 0.31, "C39": 0.31, "N43": -1.35, "C44": 0.3}, "work_function_eV": {"clean": 4.7, "with_it": 3.78}, "d_band_centre_of_the_bonded_atoms_when_clean_eV": -0.28, "largest_move_of_a_slab_atom_Å": 0.22, "wavenumbers_cm-1": "1446i 32 44 62 86 88 96 108 116 135 144 154 164 171 177 188 199 203 222 233 242 251 259 264 265 271 274 284 287 294 296 305 317 319 352 356 370 398 405 436 460 475 491 496 516 520 540 550 557 624 716 784 817 886 887 890 896 900 905 919 924 981 1004 1006 1008 1009 1012 1034 1064 1065 1107 1109 1113 1116 1128 1129 1174 1176 1178 1183 1195 1199 1200 1331 1333 1339 1347 1351 1364 1367 1369 1393 1394 1403 1407 1415 1418 1421 1423 1424 1427 1431 1434 1435 1441 1444 1447 1448 1458 1460 1468 1579 2785 2886 2892 2897 2904 2911 2938 2943 2943 2949 2952 2955 2961 2966 2983 2994 3004 3006 3010 3013 3016 3018 3026 3029 3032 3037 3056 3057 3075", "structure_Å": "Mo1 0.00 0.00 1.96; C2 0.71 2.93 4.58; H3 0.81 3.46 5.54; H4 -0.05 3.44 3.97; H5 1.67 2.99 4.04; C6 0.32 1.46 4.81; C7 1.38 0.75 5.67; H8 1.14 -0.31 5.79; H9 1.42 1.21 6.67; H10 2.38 0.83 5.23; C11 -1.02 1.38 5.57; H12 -1.82 1.92 5.04; H13 -0.91 1.84 6.56; H14 -1.33 0.33 5.70; N15 0.20 0.78 3.54; C16 -0.32 -2.59 4.11; H17 -0.87 -1.70 4.44; H18 0.75 -2.37 4.16; H19 -0.54 -3.42 4.80; C20 -0.76 -2.97 2.69; C21 -2.25 -3.37 2.76; H22 -2.67 -3.52 1.75; H23 -2.84 -2.61 3.29; H24 -2.34 -4.31 3.31; C25 0.01 -4.21 2.20; H26 0.93 -3.99 1.10; H27 0.97 -4.33 2.72; H28 -0.53 -5.16 2.35; N29 -0.53 -1.83 1.73; C30 -2.45 2.10 2.15; H31 -1.67 2.74 1.67; H32 -3.46 2.40 1.83; H33 -2.35 2.29 3.22; N34 -2.20 0.68 1.84; C35 -3.22 -0.14 2.51; H36 -3.22 -1.14 2.07; H37 -4.22 0.30 2.35; H38 -3.02 -0.19 3.59; C39 2.76 -1.78 2.59; H40 2.68 -1.66 3.68; H41 2.21 -2.67 2.26; H42 3.83 -1.93 2.33; N43 2.24 -0.58 1.91; C44 3.07 0.57 2.32; H45 4.12 0.41 2.02; H46 2.70 1.49 1.86; H47 3.02 0.68 3.41; Mo(s) -0.54 -1.71 -0.39; Mo(s) 0.51 1.27 -0.53; Si(s) -1.99 0.42 0.03; Si(s) 2.06 -0.75 0.07; Si(s) -0.32 -4.22 0.02"}}, "notes": ["Whatever has over nine atoms other than H is in a wider cell than the rest. Each energy is taken against its own cell's clean slab.", "In RPBE the reactant lies above the free molecule at this structure, so that method's rates here mean little."], "run_times": ["a search for a fragment's poses with the learned potential PET-MAD (155 atoms): 1,518 s on 16 vCPUs (AMD EPYC).", "a search for a step's saddles with the learned potential PET-MAD (155 atoms): 1,665 s on 16 vCPUs (AMD EPYC).", "rev-vdW-DF2 search for a saddle and its ends in our DFT code, with the learned potential PET-MAD choosing the steps, 2 runs (155 atoms): 1,664 to 1,666 s each on 16 vCPUs (AMD EPYC).", "rev-vdW-DF2 relaxation of a slab in our DFT code (108 atoms): 55 s on 16 vCPUs (AMD EPYC).", "rev-vdW-DF2 single point on a slab in our DFT code, with a search for lower electronic states, 3 runs (108 to 155 atoms): 47 to 331 s each on 16 vCPUs (AMD EPYC).", "r²SCAN+rVV10 single point on a slab in our DFT code, with a search for lower electronic states, 2 runs (108 to 155 atoms): 133 to 197 s each on 16 vCPUs (AMD EPYC).", "optB88-vdW single point on a slab in our DFT code, with a search for lower electronic states, 2 runs (108 to 155 atoms): 56 to 105 s each on 16 vCPUs (AMD EPYC).", "RPBE single point on a slab in our DFT code, with a search for lower electronic states, 2 runs (108 to 155 atoms): 42 to 64 s each on 16 vCPUs (AMD EPYC).", "searches for saddles and their ends with a learned potential, and not DFT (155 atoms): 23 s on one shared H100.", "rev-vdW-DF2 force constants of an adsorbate by finite differences in our DFT code, 8 runs (155 atoms): 1,192 to 1,761 s each on 16 vCPUs (AMD EPYC)."]}